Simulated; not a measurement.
{"formula": "Ca2BiTaO6", "space_group": "Cmc2_1", "property": "lattice thermal conductivity", "of": {"temperature_K": 600}, "method": {"name": "the phonons' Boltzmann equation with three-phonon, four-phonon and isotope scattering, and wave-like tunnelling between branches, on forces from r²SCAN", "program": "The DFT code, phono3py 4.13 and FourPhonon 1.3, with our own scripts for the force constants", "known_error": "In our tests near 300 K, some in PBEsol, crystals that were too anharmonic for this method or had imaginary modes came out at 0.3 to 4 times the measured value."}, "notes": ["The crystal is taken as perfectly ordered, and any mixing of its elements on one kind of site, as in a solid solution, would usually lower the conductivity, and greatly if their masses differ widely.", "An element's sites are numbered in the order in which the structure lists them.", "Wavevectors q are in the reciprocal axes of the conventional cell. After ≡ comes the shortest equivalent one.", "The vibrations are calculated without spin–orbit coupling, which can shift them with such heavy atoms.", "The remaining notes are on the crystal's structure and ground state.", "With spin–orbit coupling a gap in r²SCAN is usually too narrow, so it needn't be nearer the real one than the gap without."], "caution": "Some of these results are doubtful; see the notes after them.", "structure": {"cell": {"a": 9.001, "b": 12.147, "c": 5.649}, "sites": [["Ca", "8b", 0.197, 0.1042, 0], ["Bi", "4a", 0, 0.4129, 0.0173], ["Ta", "4a", 0, 0.1863, 0.4616], ["O", "4a", 0, 0.0502, 0.3127], ["O", "4a", 0, 0.1843, 0.7918], ["O", "8b", 0.1518, 0.4943, 0.7554], ["O", "8b", 0.1644, 0.2534, 0.3316]], "relaxed_in": "r²SCAN", "starting_structure": "a calculated one from the Open Quantum Materials Database"}, "values": {"conductivity_W_per_m_K": null}, "ground_state": {"method": "r²SCAN", "program": "dft", "energy_above_hull_meV_per_atom": 69, "magnetic_order": "none"}, "notes_on_the_results": {"notes": ["The conductivity isn't settled, since at 600 K the calculated widths of its phonons are on average 17.0% of their frequencies, counting none as over 100%, and we trust this perturbation theory only up to 8%. Without four-phonon scattering, whose calculated rates are unsure once they are so high, the mean width would be 9.5%. The fitted force constants give no imaginary phonon.", "The solution itself came to 0.88 W/(m K), as a mean over directions. That and the figures below may be far off, and count as no values. In our tests, crystals that were too anharmonic mostly came out at 0.4 to 0.9 times their measured conductivities, but CuI at 4 times. The force constants were fitted to the forces in 70 randomly displaced supercells, with Born charges found by perturbation theory with r²SCAN.", "By direction, the solution came to 0.89 W/(m K) along a, 0.73 along b and 1.03 along c.", "The heat capacity is 2.51 MJ/(m³ K). In displacements as large as classical thermal motion's, the cubic forces are 22% of the harmonic ones. The strongest bonds set that figure, which says little of a loosely held atom. Over all the modes, most of which carry little heat, the phonons' widths are on average 17.0% of their frequencies, and would be 9.5% without four-phonon scattering. Four-phonon collisions make 33% of the scattering of those that carry the heat.", "Half of the heat is carried by phonons below 46 cm⁻¹, and nine tenths below 448, in a spectrum that reaches 865 and whose widest gap runs from 552 to 698. Half is carried by free paths of over 1.7 nm, in modes that hold 1.1% of the heat capacity. Half is carried by phonons that are faster than 2.1 km/s, and half by those that live longer than 0.73 ps. These medians follow whichever modes still carry the heat, so more scattering can raise them.", "By frequency, in steps of 100 cm⁻¹ from zero, the shares of the heat are 68, 6, 6, 7, 7 and 3%, with 4% above 600. By branch, counted from the lowest at each wavevector, the first 6 carry 8, 35, 14, 2, 2 and 1%, and the other 54 together 37%.", "These are the 8 modes with the largest shares of the heat on this mesh of 270 wavevectors, each with its number of equivalent wavevectors, its frequency, speed and lifetime, and their joint share: branch 2 at q = (1/5, 0, 0), ×2, 17 cm⁻¹, 2.2 km/s, 20 ps, 5.8%; branch 3 at q = (0, 0, 1/9), ×2, 34 cm⁻¹, 4.8 km/s, 4.8 ps, 5.6%; branch 2 at q = (0, 0, 1/9), ×2, 13 cm⁻¹, 2.1 km/s, 19 ps, 4.1%; branch 2 at q = (1/5, 1/3, 1/9), ×8, 32 cm⁻¹, 2.5 km/s, 2.7 ps, 3.4%; branch 2 at q = (1/5, 0, 1/9), ×4, 29 cm⁻¹, 2.8 km/s, 3.5 ps, 2.7%; branch 2 at q = (0, 1/3, 0), ×2, 19 cm⁻¹, 2.1 km/s, 7.2 ps, 2.5%; branch 2 at q = (1/5, 1/3, 0), ×4, 29 cm⁻¹, 2.5 km/s, 2.3 ps, 1.7%; branch 2 at q = (2/5, 1/3, 1/9), ×8, 44 cm⁻¹, 2.3 km/s, 1.9 ps, 1.7%. The modes nearest Γ also stand for the longer waves that the mesh misses, so their shares, and those of the lowest frequencies, depend on the mesh. The four-phonon rates are sampled at random, so the lifetime and share of a mode that is scattered mostly that way can be far off.", "It would be 24% higher without four-phonon scattering, the same with one isotope of each element, and the same by relaxation times, which treat every collision as resisting the flow. Tunnelling between modes gives 67% of it, or 0.59 W/(m K), which is left out of the shares of the heat above. Our own correction for the longest sound waves, which phono3py's mesh samples poorly, gives 4% of the conductivity. In grains of 100 nm, whose walls scatter every phonon, it is 0.86 W/(m K), or 98% as much. That includes 0.59 W/(m K) of tunnelling, which was calculated again with the walls' scattering added to the modes' widths. Of the heat in those grains, tunnelling aside, half is carried below 51 cm⁻¹ and nine tenths below 453, and the lowest three branches carry 55%. With tunnelling, the conductivity within such a grain is 0.87 W/(m K) along a, 0.72 along b and 0.99 along c. Tunnelling isn't calculated again for the mean values without four-phonon scattering and with one isotope of each element, but is held at 0.59 W/(m K).", "By the fitted force constants, the lowest optical mode at Γ is 65 cm⁻¹, with 50% of its kinetic energy on Bi, 20% on Ta, 19% on Ca and 10% on O; and the lowest mode of the waves that double the cell, at the zone-boundary point q = (1, 0, 0) ≡ (0, 1, 0), is 10 cm⁻¹, with 36% of its kinetic energy on Ta, 33% on Ca and 25% on O (14% on O1). Under 40 cm⁻¹ the fit can be off by tens of cm⁻¹, and can hide a weak instability. A mode can be low because its atoms are heavy, so these shares needn't show which atom is held most loosely.", "At 600 K its phonons are strongly damped. Heat then also shifts their frequencies, which is left out, and can change the value by a third or more.", "In its harmonic spectrum, by frozen waves, a mode at Γ or on the zone's boundary is too soft, beside the calculation's noise, to be sure of its frequency or that it's real.", "The remaining notes are on the crystal's structure and ground state.", "Without spin–orbit coupling, a wide gap in r²SCAN of an oxide of Bi is typically within about 10% of the measured edge of absorption."]}, "run_times": {"this_property": ["Drawing of randomly displaced supercells: 2 s on 4 vCPUs (AMD EPYC).", "r²SCAN single point, 66 runs: from 9 s (60 atoms, 6 k-points) to 37 s (100 atoms, 2×2×2 k-mesh) on 16 vCPUs (AMD EPYC), summing to 18 min.", "r²SCAN single point, 8 runs: from 21 s (80 atoms, 2 k-points) to 27 s (60 atoms, 4 k-points) on 4 vCPUs (AMD EPYC), summing to 3.1 min.", "r²SCAN DFPT permittivity and Born charges with their ground state (20 atoms, 36 k-points, further k-points of its own for the field's response): 19 s on 16 vCPUs (AMD EPYC).", "phono3py and FourPhonon, phonon Boltzmann transport with three-phonon scattering and randomly sampled four-phonon processes, after a fit of force constants to given forces (20 atoms, 270 three-phonon q-points): 5.2 min on 16 vCPUs (AMD EPYC).", "Together these used 6.4 vCPU-hours."]}}